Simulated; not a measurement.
{"film": "Rh", "face": "Rh(111)", "precursor": "Rh(CH2CHCH2)3", "co_reactants": ["NH3", "H2"], "about": "A calculated cycle of thermal atomic layer deposition (ALD), in growth on one face of the film itself, so it says nothing of nucleation on another material. Its values are calculated, and use a measurement only where they say so. The precursor and the process may never have been tried, and volatility wasn't calculated. * marks an adsorbed species, (g) a gas and (s) a solid. Formulas show which atoms are joined, and no multiple bonds.", "caveat": "In rev-vdW-DF2's tests of this slab with Cl, CO and an adatom, a finer k-mesh than the energies' moved an energy of adsorption by up to 0.01 eV (0.6%), a wider cell (where the site was the same) by 0.04 eV (2.1%), and more held layers by 0.06 eV (3.0%), where the percentages are of those energies' mean size. The clean slab has no moment in rev-vdW-DF2, but r²SCAN+rVV10 has a magnetic state that is 3 meV an atom lower, which isn't used.", "series": ["Thermal ALD on Rh(111) with NH3 and then H2, in which the metal's precursor changes", "Thermal ALD on Rh(111) from Rh(CH2CHCH2)3, in which the co-reactant changes", "Thermal ALD from Rh(CH2CHCH2)3 and NH3 and then H2, in which the film or its face changes"], "conditions": "Rh(CH2CHCH2)3 at 10 Pa for 2 s, then NH3 at 100 Pa for 10 s, then H2 at 100 Pa for 10 s, each followed by 5 s in vacuum.", "method": {"slab": "The slab was cut from the crystal at rev-vdW-DF2's lattice (a = 3.811 Å), and is 6.6 Å thick, with its lowest 50% of atoms held.", "dft": "Plane-wave PAW DFT in our DFT code. Each adsorbed fragment and each step was calculated alone on a slab about 11 to 14 Å wide. Learned potentials proposed poses and paths, and rev-vdW-DF2 gave the structures and the adsorbates' harmonic vibrations. r²SCAN+rVV10, optB88-vdW and RPBE are single points on those. optB88-vdW is close kin to rev-vdW-DF2, so their agreement shows little. RPBE has no dispersion, and can leave a molecule unbound on those structures, which acts as a false barrier to its landing, so its kinetics means little for bulky precursors.", "network": "The steps were listed by rule: the loss of each ligand, the scissions of small fragments, chosen transfers of H and of ligands, and the ways to volatile products. A step outside that list may be faster. A metal complex or silane that any of our cycles doses is taken only in the pose in which it lands, even where a step makes it on the face. Some have a form that is lower by 0.2 to about 2 eV, so such a step can be far too slow. A larger ligand breaks down only by the one or two routes that a rough search with the learned potential PET-MAD found easiest, and takes H in one order. That choice matters: for one Ru precursor, adding other cycles' carbon fragments cut the growth 7 to 600 times, and the precursor's own deposition thousands of times.", "rates": "Harmonic transition-state theory, on the adsorbates' own modes less a saddle's lowest, with those under 50 cm⁻¹ raised to that, and ideal gases with their full entropy. There's no tunnelling, and equivalent paths count once. Diffusion and a molecule's landing in its adsorbed state are assumed to have no barrier. An atom joins or leaves a solid, with no barrier, as a bare adatom. On a flat face a lone one usually lies well above the solid, so the last ligand may leave more easily at a real step or island. A metal atom can also do so with one of the face's O, as at a kink, and in a further run with one halogen. Either can give etching, which may or may not be real. Where DFT's layers of a compound film's own elements, or of Al or Zn, gather into islands, atoms also pass straight between those and the solids, which can speed etching as well as growth, though a step's values are a lone adatom's. Other atoms first have to leave theirs.", "simulation": "Our own mean-field rate equations, with 15 sites a nm² and nothing fitted to measurements, ran from the clean face for up to 100 cycles. Residues can go on building up for thousands, so even a growth that isn't marked as still changing may later fall, or stop. By-products never return, one with a metal, Si or B but no C or H leaves no faster than its vapour pressure in that functional allows (where it isn't also a reactant, and the calculated solids and 100 Pa of O2 can make it up; RPBE's is often many powers of ten above the others', and can give false etching), and the face keeps its structure. In a cycle, residues stay on top and block the face, and a solid that their chemical potentials favour is only noted. The precursor was also run by itself, on the steps that all its cycles on this face share, and once more with its metal's carbides, nitrides, oxides and phosphides free to grow and one atomic layer of the film within reach. Any carbon of its own can also become graphite, with no barrier, in a third such run, and in no other. In those three its own O, and its N except on a nitride, are crowded as its other fragments are. No other solid has a surface of its own, so the model can miss the growth of an oxide that ends a real window. The cycles ended sooner only where they repeated exactly, or were very slow to integrate. Any others are marked as still changing if their deposit varied by over 5% plus 0.005 atoms a nm² in the last 30, unless they swing. A swing's mean can depend on the time steps. Bare foreign adatoms that are under 1e-20 a site name no solid, unless the face also holds islands of them, or bare carbon chains.", "crowding": "A fragment's binding weakens as in DFT's layers of it, or of one with the same two or more atoms other than H, and steeply beyond the densest, which a small cell can make too sharp for a large ligand. Any other, and NH3, is raised by the layer's spreading pressure times its van der Waals footprint, and if it's volatile by at most its binding. Any attraction in DFT's layers is left out, unless single atoms gather into islands. A gas with a calculated vapour pressure counts as volatile above 1e-4 Pa, a sharp switch that can itself start or stop the growth. Only this cycle's own layers lend their curves, so another cycle on this face may crowd the same fragment differently. A molecule that may lie on top of the layer takes almost no room, so one that evaporates slowly can pile up past a layer. A metal complex's saddle is raised as its reactants are, and any other by the mean of its two sides. There are no hydrogen bonds between unlike species, so NH3 and H2O are hindered too much. In 5678 of our rev-vdW-DF2 calculations of a fragment or a saddle in a layer of another, made after this rule was chosen, the mean rise was 0.52 eV, and 0.80 eV by this rule, whose mean error was 0.50 eV (77% of the rises' mean size). 40% of those layers were of O, CO, Cl or F, and 75% on pure metals. A full layer can jam, since a step's products need their whole size in it, which can give a false lack of growth. Growth can be very sensitive to those sizes: making one residue 7% smaller cut one cycle's a hundredfold, and giving fragments that differ only in H their own sizes, in place of one, moved some onsets by over 200 K, in several functionals alike. The model also assumes that H crowds only H, that bare metal atoms crowd only each other, that a co-reactant's own O, N, halogen, Si, B, Al or Zn species crowd only each other (but for O beside a halide or oxide precursor), and that all the rest crowd each other. In DFT's layers those groups do crowd each other. The assumption stands in for a real layer's defects and for reactions on top of it, so the groups' amounts can add up to more than a real face holds. One further run has a single group. Where a layer was calculated in two cells, and its lone fragment binds more strongly in the wider one than in the narrower, that gain is left out, as is any smaller repulsion."}, "checks_against_measurements": ["This model missed our pass mark against published processes (70% of each outcome right, and temperatures within 50 K, better than guessing their median and 75% in order). So did an earlier version, whose cases guided its changes. It ran at its own doses, on flat faces, and is fitted to no case, but wasn't built blind to any. Growth counted, self-limited or not, at any temperature that the paper tried, unless one foreign solid stayed favoured. The figures are rev-vdW-DF2's. Its new cases are too few for a pass. Of 6 processes that grew the metal, it grew it in 3, but all of those are just old cases with one more dose. In 6 that grew an oxide or a nitride, it grew no metal, but nothing else either. For 7 precursors, its temperatures of decomposition were a mean 219 K from the published ones (42% of the absolute temperature; +162 K with its sign), or 120 K (23%; +40 K) if their carbon can become graphite, against 85 K for guessing their median. Many of the published ones are only upper bounds, and one is disputed. On the old cases, which are no test of the changes, it grew the metal in 19 of the 24 that did (RPBE in 4, and rev-vdW-DF2 in 2 if every adsorbate crowds every other), and wrongly in 3 of the 11 that didn't. It was off by 78 K (16%; +58 K) in 18 lowest reported temperatures of growth, against 47 K for guessing, and by 267 K (50%; +255 K) in 8 of decomposition, or 126 K (24%; +37 K) with graphite, against 86 K. Temperatures outside 50 to 650 °C count as those ends, and without graphite 9 of the 15 precursors didn't decompose below 650 °C. Most of the processes that grew the metal burn the ligands of Ru, Rh or Ir, and none confirms the model's growth from a chloride, or of a silicide or an aluminide.", "Against the tabulated enthalpies of 26 whole reactions of 12 precursors (halides, carbonyls and RuO₄), for each molecule of precursor, the mean absolute error was 1.57 eV (47% of the mean size) in rev-vdW-DF2, 1.59 (47%) in r²SCAN+rVV10, 1.94 (57%) in optB88-vdW and 1.76 (52%) in RPBE. Every one was too far uphill in every method, so the methods' spread doesn't show this error. VASP repeated three of them in all but RPBE, and was a further 0.05 to 0.36 eV uphill (2% to 13% of the error). In rev-vdW-DF2, 93 differences between them of over 0.3 eV (5.1 on average) were 15% off, and 95% had the right sign. So rev-vdW-DF2 missed our pass mark (0.5 eV and 15%). For 3 that burn two precursors' ligands, the mean absolute error was 5.53 eV (8.9% of the mean size) in rev-vdW-DF2, 4.46 (7.1%) in r²SCAN+rVV10, 5.67 (9.1%) in optB88-vdW and 4.88 (7.8%) in RPBE. So rev-vdW-DF2 missed our pass mark (the same).", "Against 15 barriers of small molecules on Ru, Rh, Ir and NiAl, derived from measurements (three are those of functionals that match molecular beams, one of them RPBE), the mean absolute error was 0.41 eV (46% of the mean size) in rev-vdW-DF2, 0.50 (55%) in r²SCAN+rVV10, 0.35 (39%) in optB88-vdW and 0.16 (18%) in RPBE. On average rev-vdW-DF2 put the 7 from the gas 0.56 eV (77%) too low, the 5 splittings on the surface 0.29 eV (31%) too low and the 3 recombinations 0.28 eV (22%) too high. In rev-vdW-DF2, 29 differences between them of over 0.2 eV (0.87 on average) were 58% off, and 86% had the right sign. So rev-vdW-DF2 missed our pass mark (0.2 eV and 25%, with differences under 50% off and 85% right in sign). RPBE met it. Trends between faces are barely tested. No measured case had a halogen, a precursor or a large ligand, or was on Mo or a silicide.", "Against 9 binding energies of H, O and small molecules on Ru, Rh and Ir, derived from measurements, the mean absolute error was 0.33 eV (29% of the mean size) in rev-vdW-DF2, 0.49 (43%) in r²SCAN+rVV10, 0.33 (29%) in optB88-vdW and 0.29 (25%) in RPBE. In rev-vdW-DF2, all of them were too strong. RPBE's error is mostly that of NH₃ and two alkanes, which it binds too weakly or not at all. In rev-vdW-DF2, 7 differences between them of over 0.2 eV (0.61 on average) were 25% off, and 100% had the right sign. So rev-vdW-DF2 missed our pass mark (0.2 eV and 25%, with differences under 50% off and 85% right in sign). Trends between faces are barely tested. No measured case had a halogen, a precursor or a large ligand, or was on Mo or a compound."], "this_network": {"fragments": 44, "steps": {"with a saddle": 67, "with an estimated top": 1}, "layers": 12}, "how_steps_are_given": "Each functional's list is the reaction energy and the barrier (electronic, in eV), and log10 of the rate constant per second at 200, 300 and 400 °C. All are for the bare face, and count from reactants that lie apart, so crowding changes them. A rate is the constant times each reactant's coverage, and a landing's is for one site at its dose's pressure. The bonds and the prefactor are rev-vdW-DF2's, and the prefactor goes with the electronic barrier at 300 °C. The lists of fastest steps rank only scissions, chosen transfers and desorption, and not additions or most other reverse steps, which may be faster.", "cycle": {"simulation": "rev-vdW-DF2's at 250 °C", "outcome": "self-limited growth", "its last cycle's balance for each Rh atom, to two figures, without traces but with side reactions, which an endless supply of gas can make huge": "Rh(CH2CHCH2)3(g) + 7.1 H2(g) → Rh(s) + 1.1 CH3CHCH2(g) + 5.6 CH4(g)", "route": "One closed route along that cycle's net flows, for one unit of Rh. Others run beside it, so its net reaction needn't be the balance. On balance this route takes up no NH3.", "net": {"reaction": "Rh(CH2CHCH2)3(g) + 21/2 H2(g) → Rh(s) + 9 CH4(g)", "electronic energy, and free energy at 200, 300 and 400 °C with each gas at 1 bar, in eV": {"rev-vdW-DF2": [-10.44, -7.94, -7.73, -7.49], "r²SCAN+rVV10": [-11.49, -8.99, -8.79, -8.54], "optB88-vdW": [-10.36, -7.87, -7.66, -7.41], "RPBE": [-11.5, -9.0, -8.79, -8.55]}, "agreement": "The functionals agree on the sign at 300 °C, where they differ by up to 1.13 eV, or 14% of its mean size.", "by_other_methods": {"about": "Enthalpy at 298 K, partly from measurement. The gases and the solid's free atoms are in each method, in Gaussians, with rev-vdW-DF2's vibrations. The atoms condense by their elements' measured enthalpies of sublimation (CRC Handbook, 2000), and a compound forms from its elements in rev-vdW-DF2. It has no spin–orbit coupling, whose lowering of a heavy atom would put deposition further downhill. No rate or simulation uses it. Against the tabulated enthalpies of 12 reductions of gaseous halides and oxides by H₂, the mean absolute error was 0.46 eV (20% of the mean size) in ωB97M-V, 0.55 (23%) in ωB97M(2) and 0.35 (15%) in CCSD(T). So ωB97M-V missed our pass mark (0.5 eV and 15%). On the 26 reactions by which the slabs' methods were checked, the mean absolute error was 0.72 eV (21% of the mean size) in ωB97M-V, 0.85 (25%) in ωB97M(2) and 0.32 (9.4%) in CCSD(T). On the 3 that burn ligands, the mean absolute error was 1.68 eV (2.7% of the mean size) in ωB97M-V, 1.68 (2.7%) in ωB97M(2) and 0.32 (2.1%) in CCSD(T) (on the 1 that gave a value). No scored case had Rh or Ir.", "enthalpy_at_25_°C_eV": {"CCSD(T)": -9.6, "ωB97M-V": -10.42, "ωB97M(2)": -9.68}}}, "doses": [{"dose": "Rh(CH2CHCH2)3", "sum": "Rh(CH2CHCH2)3(g) → Rh(s) + 3 CCHC* + 6 H2(g)", "steps": [{"step": "Rh(CH2CHCH2)3(g) → Rh(CH2CHCH2)3*", "rev-vdW-DF2": [-2.86, 0.0, 3.7, 3.7, 3.7], "r²SCAN+rVV10": [-3.39, 0.0, 3.7, 3.7, 3.7], "optB88-vdW": [-2.84, 0.0, 3.7, 3.7, 3.7], "RPBE": [-0.22, 0.0, 0.7, 0.2, -0.1]}, {"step": "Rh(CH2CHCH2)3* → Rh(CH2CHCH2)2* + CH2CHCH2*", "rev-vdW-DF2": [-0.93, 0.0, 13.0, 13.1, 13.1], "r²SCAN+rVV10": [-1.04, 0.0, 13.0, 13.1, 13.1], "optB88-vdW": [-0.96, 0.02, 13.0, 13.1, 13.1], "RPBE": [-1.23, 0.0, 13.0, 13.1, 13.1], "bonds_at_the_saddle": "Rh–C 2.63 Å", "log10_prefactor": 13.1}, {"step": "Rh(CH2CHCH2)2* → Rh(CH2CHCH2)(CH2CHCH)* + H*", "rev-vdW-DF2": [-0.5, 0.34, 9.9, 10.4, 10.7], "r²SCAN+rVV10": [-0.62, 0.27, 10.7, 11.0, 11.3], "optB88-vdW": [-0.41, 0.45, 8.8, 9.4, 9.9], "RPBE": [-0.34, 0.49, 8.4, 9.1, 9.6], "bonds_at_the_saddle": "C–H 1.39 Å", "log10_prefactor": 13.4}, {"step": "Rh(CH2CHCH2)(CH2CHCH)* → Rh(CH2CHCH2)* + CH2CHCH*", "rev-vdW-DF2": [0.38, 0.4, 9.1, 9.8, 10.4], "r²SCAN+rVV10": [0.45, 0.46, 8.5, 9.4, 10.0], "optB88-vdW": [0.4, 0.43, 8.8, 9.6, 10.2], "RPBE": [0.1, 0.2, 11.3, 11.6, 11.9], "bonds_at_the_saddle": "Rh–C 3.12 Å", "log10_prefactor": 13.4}, {"step": "Rh(CH2CHCH2)* → Rh* + CH2CHCH2*", "rev-vdW-DF2": [0.16, 0.38, 8.5, 9.1, 9.5], "r²SCAN+rVV10": [0.1, 0.34, 9.0, 9.5, 9.8], "optB88-vdW": [0.17, 0.41, 8.1, 8.8, 9.2], "RPBE": [0.56, 0.82, 3.8, 5.2, 6.2], "bonds_at_the_saddle": "Rh–C 2.18 Å", "log10_prefactor": 12.4}, {"step": "CH2CHCH2* → CH2CHCH* + H*", "times": "2", "rev-vdW-DF2": [0.06, 0.53, 8.2, 9.0, 9.5], "r²SCAN+rVV10": [0.0, 0.5, 8.6, 9.3, 9.8], "optB88-vdW": [0.17, 0.66, 6.9, 7.9, 8.6], "RPBE": [0.19, 0.68, 6.7, 7.7, 8.4], "bonds_at_the_saddle": "C–H 1.60 Å", "log10_prefactor": 13.7}, {"step": "CH2CHCH* → CH2CHC* + H*", "times": "3", "rev-vdW-DF2": [-0.22, 0.32, 10.7, 11.1, 11.4], "r²SCAN+rVV10": [-0.28, 0.3, 10.9, 11.3, 11.5], "optB88-vdW": [-0.15, 0.4, 9.9, 10.4, 10.8], "RPBE": [-0.17, 0.38, 10.1, 10.6, 11.0], "bonds_at_the_saddle": "C–H 1.57 Å", "log10_prefactor": 13.9}, {"step": "CH2CHC* → CHCHC* + H*", "times": "3", "rev-vdW-DF2": [0.02, 0.55, 8.4, 9.2, 9.8], "r²SCAN+rVV10": [-0.09, 0.49, 9.1, 9.8, 10.3], "optB88-vdW": [0.13, 0.66, 7.2, 8.2, 9.0], "RPBE": [0.15, 0.68, 7.0, 8.1, 8.9], "bonds_at_the_saddle": "C–H 1.58 Å", "log10_prefactor": 14.1}, {"step": "CHCHC* → CCHC* + H*", "times": "3", "rev-vdW-DF2": [0.23, 0.75, 6.4, 7.6, 8.4], "r²SCAN+rVV10": [0.19, 0.75, 6.4, 7.6, 8.4], "optB88-vdW": [0.32, 0.84, 5.5, 6.8, 7.8], "RPBE": [0.29, 0.81, 5.8, 7.1, 8.0], "bonds_at_the_saddle": "C–H 1.63 Å", "log10_prefactor": 14.2}, {"step": "2 H* → H2*, with no saddle by assumption", "times": "6", "note": "Many starts of H2* fell apart as they relaxed on the learned potential PET-MAD, so the simulation lets it split and rejoin with no saddle, beside any path that has one. DFT didn't test that.", "reaction_energy_eV": {"rev-vdW-DF2": 0.57, "r²SCAN+rVV10": 0.62, "optB88-vdW": 0.53, "RPBE": 0.53}}, {"step": "H2* → H2(g)", "times": "6", "rev-vdW-DF2": [0.47, 0.47, 9.4, 10.2, 10.7], "r²SCAN+rVV10": [0.65, 0.65, 7.4, 8.6, 9.3], "optB88-vdW": [0.39, 0.39, 10.3, 10.9, 11.3], "RPBE": [0.22, 0.22, 12.0, 12.3, 12.6], "log10_prefactor": 14.3}, {"step": "Rh* → Rh(s)", "reaction_energy_eV": {"rev-vdW-DF2": -1.55, "r²SCAN+rVV10": -1.62, "optB88-vdW": -1.47, "RPBE": -1.36}}]}, {"dose": "H2", "sum": "3 CCHC* + 33/2 H2(g) → 9 CH4(g)", "steps": [{"step": "H2(g) → H2*", "times": "33/2", "rev-vdW-DF2": [-0.47, 0.0, 5.8, 5.7, 5.7], "r²SCAN+rVV10": [-0.65, 0.0, 5.8, 5.7, 5.7], "optB88-vdW": [-0.39, 0.0, 5.8, 5.7, 5.7], "RPBE": [-0.22, 0.0, 5.8, 5.7, 5.7]}, {"step": "H2* → 2 H*", "times": "33/2", "rev-vdW-DF2": [-0.57, 0.02, 13.0, 13.1, 13.1], "r²SCAN+rVV10": [-0.62, 0.01, 13.0, 13.1, 13.1], "optB88-vdW": [-0.53, 0.04, 13.0, 13.1, 13.1], "RPBE": [-0.53, 0.03, 13.0, 13.1, 13.1], "bonds_at_the_saddle": "H–H 1.17 Å", "log10_prefactor": 13.3}, {"step": "CCHC* + H* → CHCHC*", "times": "3", "rev-vdW-DF2": [-0.23, 0.52, 7.6, 8.6, 9.3], "r²SCAN+rVV10": [-0.19, 0.57, 7.2, 8.2, 9.0], "optB88-vdW": [-0.32, 0.52, 7.6, 8.6, 9.3], "RPBE": [-0.29, 0.52, 7.6, 8.6, 9.3], "bonds_at_the_saddle": "C–H 1.63 Å", "log10_prefactor": 13.2}, {"step": "CHCHC* → CHC* + CH*", "times": "3", "rev-vdW-DF2": [-0.07, 1.14, 2.0, 4.1, 5.5], "r²SCAN+rVV10": [-0.16, 1.19, 1.5, 3.6, 5.1], "optB88-vdW": [0.0, 1.17, 1.7, 3.8, 5.2], "RPBE": [-0.01, 1.18, 1.6, 3.7, 5.2], "bonds_at_the_saddle": "C–C 2.00 Å", "log10_prefactor": 14.1}, {"step": "CHC* + H* → C2H2*", "times": "3", "rev-vdW-DF2": [-0.27, 0.7, 6.0, 7.3, 8.3], "r²SCAN+rVV10": [-0.17, 0.75, 5.4, 6.8, 7.8], "optB88-vdW": [-0.4, 0.7, 6.0, 7.3, 8.3], "RPBE": [-0.39, 0.7, 6.0, 7.3, 8.2], "bonds_at_the_saddle": "C–H 1.61 Å", "log10_prefactor": 13.5}, {"step": "C2H2* → 2 CH*", "times": "3", "rev-vdW-DF2": [-0.46, 0.68, 6.0, 7.1, 8.0], "r²SCAN+rVV10": [-0.57, 0.65, 6.3, 7.4, 8.2], "optB88-vdW": [-0.4, 0.73, 5.4, 6.7, 7.6], "RPBE": [-0.4, 0.72, 5.5, 6.8, 7.7], "bonds_at_the_saddle": "C–C 2.31 Å", "log10_prefactor": 13.1}, {"step": "CH* + H* → CH2*", "times": "9", "rev-vdW-DF2": [0.59, 0.64, 6.3, 7.5, 8.4], "r²SCAN+rVV10": [0.65, 0.69, 5.7, 7.1, 8.0], "optB88-vdW": [0.56, 0.64, 6.3, 7.6, 8.4], "RPBE": [0.55, 0.62, 6.6, 7.8, 8.6], "bonds_at_the_saddle": "C–H 1.44 Å", "log10_prefactor": 13.2}, {"step": "CH2* + H* → CH3*", "times": "9", "rev-vdW-DF2": [0.18, 0.59, 6.7, 7.9, 8.7], "r²SCAN+rVV10": [0.23, 0.64, 6.1, 7.4, 8.3], "optB88-vdW": [0.12, 0.58, 6.8, 7.9, 8.8], "RPBE": [0.14, 0.58, 6.8, 7.9, 8.8], "bonds_at_the_saddle": "C–H 1.58 Å", "log10_prefactor": 13.1}, {"step": "CH3* + H* → CH4*", "times": "9", "rev-vdW-DF2": [0.05, 0.67, 6.7, 8.0, 9.0], "r²SCAN+rVV10": [0.22, 0.79, 5.3, 6.9, 8.1], "optB88-vdW": [-0.15, 0.57, 7.7, 8.9, 9.8], "RPBE": [-0.47, 0.44, 9.0, 10.0, 10.7], "bonds_at_the_saddle": "C–H 1.55 Å", "log10_prefactor": 13.9}, {"step": "CH4* → CH4(g)", "times": "9", "rev-vdW-DF2": [0.14, 0.14, 11.2, 11.3, 11.3], "r²SCAN+rVV10": [0.21, 0.21, 10.6, 10.8, 10.9], "optB88-vdW": [0.19, 0.19, 10.8, 10.9, 11.0], "RPBE": [-0.11, 0.0, 13.0, 13.1, 13.1], "log10_prefactor": 12.6}]}]}, "competing_reactions": {"fastest_steps_of_each_reactant_and_ligand": {"Rh(CH2CHCH2)3*": [{"step": "Rh(CH2CHCH2)3* → Rh(CH2CHCH2)2* + CH2CHCH2*", "values": "as above"}, {"step": "Rh(CH2CHCH2)3* → Rh(CH2CHCH2)2(CH2CHCH)* + H*", "rev-vdW-DF2": [-0.78, 0.2, 11.9, 12.2, 12.3], "r²SCAN+rVV10": [-0.87, 0.2, 11.9, 12.1, 12.3], "optB88-vdW": [-0.7, 0.23, 11.5, 11.8, 12.0], "RPBE": [-0.73, 0.22, 11.7, 12.0, 12.2], "bonds_at_the_saddle": "C–H 1.56 Å", "log10_prefactor": 13.9}, {"step": "Rh(CH2CHCH2)3* + H* → Rh(CH2CHCH2)2* + CH3CHCH2*", "note": "Its top isn't a converged saddle, but is held where a learned potential's was.", "rev-vdW-DF2": [-0.54, 0.28, 11.2, 11.8, 12.2], "r²SCAN+rVV10": [-0.57, 0.31, 10.8, 11.5, 12.0], "optB88-vdW": [-0.65, 0.24, 11.6, 12.2, 12.6], "RPBE": [-1.05, 0.05, 13.0, 13.1, 13.1], "log10_prefactor": 14.3}, {"step": "Rh(CH2CHCH2)3* → Rh(CH2CHCH2)3(g)", "rev-vdW-DF2": [2.86, 2.86, -12.1, -6.6, -2.8], "r²SCAN+rVV10": [3.39, 3.39, -17.6, -11.2, -6.8], "optB88-vdW": [2.84, 2.84, -11.9, -6.5, -2.7], "RPBE": [0.22, 0.22, 13.0, 13.1, 13.1], "log10_prefactor": 18.5}], "NH3*": [{"step": "NH3* → NH3(g)", "rev-vdW-DF2": [1.14, 1.14, 4.3, 6.2, 7.5], "r²SCAN+rVV10": [1.26, 1.26, 3.0, 5.1, 6.5], "optB88-vdW": [1.13, 1.13, 4.4, 6.2, 7.5], "RPBE": [0.59, 0.59, 10.1, 11.0, 11.6], "log10_prefactor": 16.2}, {"step": "NH3* + NH* → 2 NH2*", "rev-vdW-DF2": [0.42, 1.15, 1.4, 3.3, 4.6], "r²SCAN+rVV10": [0.39, 1.19, 1.0, 2.9, 4.3], "optB88-vdW": [0.41, 1.15, 1.4, 3.3, 4.6], "RPBE": [0.48, 1.18, 1.1, 3.1, 4.4], "bonds_at_the_saddle": "N–H 1.21 Å, H–N 1.38 Å", "log10_prefactor": 13.4}, {"step": "NH3* + N* → NH2* + NH*", "rev-vdW-DF2": [0.05, 1.18, 1.1, 3.0, 4.3], "r²SCAN+rVV10": [0.06, 1.26, 0.1, 2.2, 3.7], "optB88-vdW": [0.04, 1.16, 1.2, 3.1, 4.4], "RPBE": [0.16, 1.21, 0.7, 2.6, 4.0], "bonds_at_the_saddle": "N–H 1.15 Å, N–H 1.61 Å", "log10_prefactor": 13.3}, {"step": "NH3* → NH2* + H*", "rev-vdW-DF2": [0.13, 1.37, -0.7, 1.6, 3.2], "r²SCAN+rVV10": [0.05, 1.38, -0.8, 1.5, 3.1], "optB88-vdW": [0.19, 1.42, -1.3, 1.1, 2.7], "RPBE": [0.29, 1.52, -2.3, 0.2, 2.0], "bonds_at_the_saddle": "N–H 1.43 Å", "log10_prefactor": 13.6}], "H2*": [{"step": "H2* → 2 H*", "values": "as above"}, {"step": "H2* → H2(g)", "values": "as above"}], "CH2CHCH2*": [{"step": "CH2CHCH2* → CH2CHCH* + H*", "values": "as above"}]}, "the_precursor_alone": {"about": "One dose and purge of the precursor on the clean face at 400 °C, in rev-vdW-DF2's simulation.", "gases_given_off_less_taken_up_per_nm2": {"H2(g)": 9.4, "C2H2(g)": 1.9, "Rh(CH2CHCH2)3(g)": -1.7}, "left_on_each_nm2": {"CCHC*": 3.6, "C2*": 0.53, "C*": 0.11}, "one_of_its_routes": "Rh(CH2CHCH2)3(g) → Rh(s) + 3 CCHC* + 6 H2(g)", "steps": [{"step": "Rh(CH2CHCH2)3(g) → Rh(CH2CHCH2)3*", "values": "as above"}, {"step": "Rh(CH2CHCH2)3* → Rh(CH2CHCH2)2* + CH2CHCH2*", "values": "as above"}, {"step": "Rh(CH2CHCH2)2* → Rh(CH2CHCH2)(CH2CHCH)* + H*", "values": "as above"}, {"step": "Rh(CH2CHCH2)(CH2CHCH)* → Rh(CH2CHCH2)* + CH2CHCH*", "values": "as above"}, {"step": "Rh(CH2CHCH2)* → Rh* + CH2CHCH2*", "values": "as above"}, {"step": "CH2CHCH2* → CH2CHCH* + H*", "times": "2", "values": "as above"}, {"step": "CH2CHCH* → CH2CHC* + H*", "times": "3", "values": "as above"}, {"step": "CH2CHC* → CHCHC* + H*", "times": "3", "values": "as above"}, {"step": "CHCHC* → CCHC* + H*", "times": "3", "values": "as above"}, {"step": "2 H* → H2*, with no saddle by assumption", "times": "6", "values": "as above"}, {"step": "H2* → H2(g)", "times": "6", "values": "as above"}, {"step": "Rh* → Rh(s)", "values": "as above"}]}, "by_thermodynamics": {"about": "Each reactant's most favourable overall reaction by itself or with the film, whatever its rate, among the calculated solids and this network's gases, by rev-vdW-DF2's free energy at 300 °C.", "Rh(CH2CHCH2)3": {"reaction": "Rh(CH2CHCH2)3(g) → Rh(s) + 21/4 C(s) + 15/4 CH4(g)", "electronic energy, and free energy at 200, 300 and 400 °C with each gas at 1 bar, in eV": {"rev-vdW-DF2": [-5.27, -6.95, -7.27, -7.58], "r²SCAN+rVV10": [-5.4, -7.09, -7.41, -7.71], "optB88-vdW": [-5.31, -6.99, -7.31, -7.62], "RPBE": [-4.77, -6.46, -6.78, -7.08]}, "agreement": "The functionals agree on the sign at 300 °C, where they differ by up to 0.63 eV, or 9% of its mean size."}, "NH3": {"reaction": "NH3(g) → 3/2 H2(g) + 1/2 N2(g)", "electronic energy, and free energy at 200, 300 and 400 °C with each gas at 1 bar, in eV": {"rev-vdW-DF2": [0.84, -0.01, -0.12, -0.24], "r²SCAN+rVV10": [0.99, 0.14, 0.03, -0.09], "optB88-vdW": [0.77, -0.08, -0.19, -0.31], "RPBE": [0.8, -0.05, -0.16, -0.28]}, "agreement": "The functionals disagree on the sign at 300 °C, where they differ by up to 0.22 eV, or 176% of its mean size."}, "H2": "none"}, "decomposition_in_the_gas": {"method": "Single points in Gaussian bases in our DFT code, on PBE0-D3(BJ) structures, for the single steps that a search with the learned potential OrbMol-v2 found likeliest. Saddles have transition-state theory's rates, and bonds that break without one a ceiling, from rejoining at every collision. The rates are for 10 Pa of the vapour in 100 Pa of N2, and are forward ones alone, so less is lost where the products rejoin. Surfaces, chains and routes of several steps aren't counted, and can be far faster. Against 5 measured rates of silanes' and aluminium alkyls' eliminations at high pressure, the rates were off by a mean factor of 18.1 in ωB97M-V, 19.8 in PBE0-D3(BJ) and 86.0 in r²SCAN-D4. As free-energy barriers, in ωB97M-V, 8 differences between them of over 0.2 eV (0.68 on average) were 29% off, and 100% had the right sign. So ωB97M-V missed our pass mark (tenfold, with differences under 50% off and 85% right in sign). No transition metal's rate was checked, nor the slowing at low pressure. These rates aren't in the simulation.", "Rh(CH2CHCH2)3": {"fastest_at_400_°C": "Rh(CH2CHCH2)3 → Rh(CH2CHCH2)2 + CH2CHCH2", "doubts": ["Some of these results are doubtful; see the notes after them."], "log10 of a ceiling on the calculated channels' forward rate per second at 200, 300 and 400 °C": {"ωB97M-V": [-1.8, 1.6, 3.9], "PBE0-D3(BJ)": [-2.3, 1.6, 4.2], "r²SCAN-D4": [-3.0, 1.0, 3.7], "ωB97M(2)": [-7.4, -2.7, 0.6], "CCSD(T)": [-5.3, -1.0, 2.1]}, "notes_on_the_results": {"doubts": ["The total lacks Rh(CH2CHCH2)3 → RhH(CH2CHCH2)2 + CH2CCH2, which has no rate but may be faster.", "ωB97M-V's energy of Rh(CH2CHCH2)3 → Rh(CH2CHCH2)2 + CH2CHCH2 is 34 kJ/mol below CCSD(T)'s 261 (both electronic), so the main value is unsure.", "The energy of Rh(CH2CHCH2)3 → Rh(CH2CHCH2)2 + CH2CHCH2 by ωB97M(2) lies 51 kJ/mol outside the other functionals' 221 to 227 (all electronic). Either side may be wrong."]}}, "NH3": {"fastest_at_400_°C": "NH3 → NH2 + H", "log10 of a ceiling on the calculated channels' forward rate per second at 200, 300 and 400 °C": {"ωB97M-V": [-38.2, -29.6, -23.6], "PBE0-D3(BJ)": [-36.8, -28.6, -22.7], "r²SCAN-D4": [-36.3, -28.1, -22.3], "ωB97M(2)": [-38.4, -29.8, -23.8], "CCSD(T)": [-37.9, -29.4, -23.5]}}, "H2": {"fastest_at_400_°C": "H2 → 2 H", "log10 of a ceiling on the calculated channels' forward rate per second at 200, 300 and 400 °C": {"ωB97M-V": [-39.8, -31.6, -25.8], "PBE0-D3(BJ)": [-38.0, -30.1, -24.5], "r²SCAN-D4": [-39.4, -31.3, -25.6], "ωB97M(2)": [-39.8, -31.6, -25.8], "CCSD(T)": [-40.2, -31.9, -26.1]}}}}, "simulated_growth": {"about": "Simulated every 25 °C. Growth is the metal's atoms a nm² in the last cycle, and counts from 0.15. It's unlimited, as in chemical vapour deposition, if it's over 30 or if a dose of the precursor by itself still deposits over a quarter as much after 200 to 1,900 s of it, on the shared steps, which lack any traps or routes that this cycle's add. That deposit may then still be changing, by tenfold or more. What one reactant deposits otherwise is named at about that share, and etching is a net loss of the metal. Such rates assume an endless supply of gas. Self-limited growth needn't be saturated, since the cycle may clear the residues that stop a reactant by itself. A window is where growth is self-limited, the metal's share of the deposit is within 9 at.% of the film's, the precursor doesn't go on depositing with its residues, and no foreign solid is named. One is named only if it's favoured at the end of every dose (in unlimited growth, of the precursor's), among the elements and the incomplete set of compounds, nearly all binary, that were calculated. The face also has to hold over one atom a nm² of each of its foreign elements, even if only in whole ligands, so a solid may be favoured within a window too. Of several, the one that gains most for each of its atoms is named, though another may be more stable. Wherever growth passed those tests as self-limited, up to five cycles were also run with the precursor's dose 100 times as long, and likewise with that of any co-reactant with Al or Zn. The precursor's part of a deposit is its metal, and that co-reactant's is all the rest. Unless that part was then under 4.5 atoms a nm², or under 7.5 times the usual growth, whole runs followed with the dose 10 and 100 times as long, and one that swings gives its mean. A rise from one length to the next is steep if each usual dose's length adds over 0.15 atoms a nm², and over a quarter of the usual growth. Growth doesn't count as self-limited where that part passes 45 atoms a nm² (80 for the precursor on a metal, with a co-reactant of Si or B, or with one of Al or Zn where the precursor alone deposits under 0.15) with or after a steep rise, even if it then levels off. Where the hundredfold dose gave under 45, but over 13.5 and over 22.5 times the usual growth, a dose 1,000 times as long was run too, which counts only if its own rise is steep. All those runs start from the clean face, which a longer dose can poison sooner, so a rise can be missed. The amounts are given up to 400 °C, and not for the further runs. All four functionals put every checked deposition from a halide, a carbonyl or RuO4 too far uphill, by about half of its enthalpy's mean size, so a lack of growth, or etching, may be false even where they agree.", "doubt": "As the precursor lands, a ligand already lets go of much of its hold on the metal, so its binding includes that, and its first barriers aren't those of the whole molecule. Whether a search finds such a form is partly chance, and can make similar precursors' binding differ by over 2 eV. The precursor's carbon has no sink in the model's main runs, so any that stays shuts the face, and limits the growth by assumption. A lack of deposition by the precursor alone, or a window's upper end, is therefore no sign that it's stable. In the other limit, if its carbon can also become graphite with no barrier, which may be too easy, the precursor alone first goes on depositing at 175 °C in rev-vdW-DF2. Only bare C atoms and chains become graphite, so any other fragments can jam the face, and delay that by over 100 K.", "rev-vdW-DF2": {"outcomes": {"50 to 100 °C": "self-limited growth", "125 to 150 °C": "self-limited growth, with solid C favoured", "175 to 400 °C": "self-limited growth", "425 to 650 °C": "unlimited growth, with solid C favoured"}, "°C": [100, 150, 200, 250, 300, 350, 400], "Rh in a cycle": [0.58, 1.1, 1.2, 1.3, 1.3, 1.4, 1.7], "Rh from the precursor alone, with no sink for its carbon": [0, 0, 0, 0, 0.0053, 0.045, 0.34], "Rh from the precursor alone, if its residues can form solids, and its carbon graphite, with no barrier": [0, 0, 1.4, 2.3, 20, 260, 140000], "atoms a nm² in a cycle with longer doses of Rh(CH2CHCH2)3": {"375 °C": {"times as long": [1, 10, 100], "Rh": [1.5, 2.9, 17]}, "400 °C": {"times as long": [1, 10, 100, 1000], "Rh": [1.7, 5.3, 40, 390]}}, "C left in broken ligands by its first dose": [12, 12, 12, 12, 12, 12, 12]}, "r²SCAN+rVV10": {"outcomes": {"50 to 425 °C": "self-limited growth", "450 to 650 °C": "unlimited growth, with solid C favoured"}, "°C": [100, 150, 200, 250, 300, 350, 400], "Rh in a cycle": [0.52, 1.1, 1.3, 1.3, 1.4, 1.4, 1.5], "Rh from the precursor alone, with no sink for its carbon": [0, 0, 0, 0, 0, 0.01, 0.074], "Rh from the precursor alone, if its residues can form solids, and its carbon graphite, with no barrier": [0, 0, 1.4, 1.6, 7.0, 75, 140000], "C left in broken ligands by its first dose": [12, 12, 12, 12, 12, 12, 12]}, "optB88-vdW": {"outcomes": {"50 to 100 °C": "self-limited growth", "125 to 150 °C": "self-limited growth, with solid C favoured", "175 to 300 °C": "self-limited growth", "325 to 650 °C": "unlimited growth, with solid C favoured"}, "°C": [100, 150, 200, 250, 300, 350, 400], "Rh in a cycle": [0.62, 1.2, 1.3, 1.4, 1.8, 4.1, 7.0], "Rh from the precursor alone, with no sink for its carbon": [0, 0, 0, 0.029, 0.4, 2.7, 5.5], "Rh from the precursor alone, if its residues can form solids, and its carbon graphite, with no barrier": [0, 0.0058, 1.4, 3.6, 43, 470, 140000], "atoms a nm² in a cycle with longer doses of Rh(CH2CHCH2)3": {"275 °C": {"times as long": [1, 10, 100], "Rh": [1.5, 2.6, 14]}, "300 °C": {"times as long": [1, 10, 100, 1000], "Rh": [1.8, 5.4, 42, 410]}}, "C left in broken ligands by its first dose": [12, 12, 12, 12, 12, 12, 12]}, "RPBE": {"outcomes": {"50 to 75 °C": "self-limited growth", "100 to 425 °C": "self-limited growth, with solid C favoured", "450 to 650 °C": "self-limited growth"}, "°C": [100, 150, 200, 250, 300, 350, 400], "Rh in a cycle": [0.71, 0.4, 0.31, 0.28, 0.28, 0.29, 0.3], "Rh from the precursor alone, with no sink for its carbon": [0, 0, 0, 0, 0, 0.011, 0.046], "Rh from the precursor alone, if its residues can form solids, and its carbon graphite, with no barrier": [0, 1.1, 20, 34, 22, 16, 11], "atoms a nm² in a cycle with longer doses of Rh(CH2CHCH2)3": {"400 °C": {"times as long": [1, 10, 100], "Rh": [0.3, 0.97, 4.9]}}, "C left in broken ligands by its first dose": [9.2, 7.8, 5.4, 4.3, 4.0, 3.9, 3.8]}, "rev-vdW-DF2, if every adsorbate crowds every other": {"50 to 425 °C": "self-limited growth", "450 °C": "growth; the deposit rises steeply with a longer dose of Rh(CH2CHCH2)3, to several layers", "475 to 650 °C": "unlimited growth, with solid C favoured"}}, "one_simulated_cycle": {"about": "Cycle 3 of rev-vdW-DF2's simulation at 250 °C, on each nm². Only the largest amounts are given.", "doses": [{"dose": "Rh(CH2CHCH2)3", "gases_given_off_less_taken_up": {"H2(g)": 7.7, "Rh(CH2CHCH2)3(g)": -1.3, "C2H2(g)": 0.017}, "left_after_its_purge": {"CCHC*": 4.0, "N*": 1.3}}, {"dose": "NH3", "gases_given_off_less_taken_up": {"H2(g)": 6.9, "NH3(g)": -4.6, "C2H2(g)": 0.021, "HCN(g)": 0.0075}, "left_after_its_purge": {"N*": 5.9, "CCHC*": 4.0}}, {"dose": "H2", "gases_given_off_less_taken_up": {"H2(g)": -24, "CH4(g)": 7.3, "NH3(g)": 4.6, "CH3CHCH2(g)": 1.4, "C2H4(g)": 0.013}, "left_after_its_purge": {"N*": 1.3, "C*": 0.35}}]}, "simulated_window_up_to_400_°C": {"rev-vdW-DF2": "50 to 100 and 175 to 400 °C", "r²SCAN+rVV10": "50 to 400 °C", "optB88-vdW": "50 to 100 and 175 to 300 °C", "RPBE": "50 to 75 °C", "agreement": "All have one, and share 50 to 75 °C.", "rev-vdW-DF2, if every adsorbate crowds every other": "50 to 400 °C", "what the precursor's own deposition leaves of each window if its carbon can also become graphite with no barrier": {"rev-vdW-DF2": "50 to 100 °C", "r²SCAN+rVV10": "50 to 175 °C", "optB88-vdW": "50 to 100 °C", "RPBE": "50 to 75 °C"}, "caveat": "Within rev-vdW-DF2's window, a long dose of the precursor by itself favours solid C. It might go on decomposing on that solid, which the model can't show, so a real window may end far lower.", "solids_within_a_cycle": "At 250 °C rev-vdW-DF2 favours solid C after Rh(CH2CHCH2)3, by 1.16 eV an atom; and C after NH3, by 1.05 eV an atom. The model keeps such atoms on top, for another dose to remove, so a real film may be less pure, or that solid.", "self-limited growth, without the window's other conditions": {"rev-vdW-DF2": "50 to 400 °C", "r²SCAN+rVV10": "50 to 400 °C", "optB88-vdW": "50 to 300 °C", "RPBE": "50 to 400 °C"}}}